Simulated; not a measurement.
{"formula": "SrNi2GeAs", "space_group": "I4mm", "property": "plasma frequency and Fermi velocity", "method": {"name": "r²SCAN", "program": "The DFT code and BoltzTraP2 26.3.1", "known_error": "In our tests on 28 metals, its plasma frequencies missed the measured ones by 13% in the median and were mostly too high, most of all in the magnets Fe and FeSn, at 1.7 and 2.6 times the measured."}, "notes": ["BoltzTraP2 interpolated the bands from 210 irreducible k-points. The sums over the Fermi surface are at 300 K, without spin–orbit coupling. The plasma frequency is Drude's, unscreened. All electrons are taken to have one mean free path λ, which isn't calculated. Correlations that make electrons heavier are left out."], "values": {"plasma_frequency_eV": 4.57, "rms_fermi_velocity_1e5_m_per_s": 4.76, "resistivity_times_mean_free_path_1e-16_ohm_m2": 11.9, "lowest_plasma_frequency_eV": 4.52, "highest_plasma_frequency_eV": 4.59, "resistivity_times_mean_free_path_along_best_axis_1e-16_ohm_m2": 10.8, "resistivity_times_mean_free_path_along_worst_axis_1e-16_ohm_m2": 15.0}, "structure": {"cell": {"a": 4.14, "c": 10.34}, "sites": [["Sr", "2a", 0, 0, 0], ["Ni", "4b", 0, 0.5, 0.2487], ["Ge", "2a", 0, 0, 0.3566], ["As", "2a", 0, 0, 0.6392]], "relaxed_in": "r²SCAN", "starting_structure": "a calculated one from the Open Quantum Materials Database"}, "ground_state": {"method": "r²SCAN", "program": "dft", "energy_above_hull_meV_per_atom": 38, "magnetic_order": "none"}, "notes_on_the_results": {"notes": ["The plasma frequency is 4.59 eV in the ab plane and 4.52 along c, with a root mean square of 4.57. On their own k-mesh, these sums have 0.62 states per eV and atom at the Fermi level.", "The resistivity times λ is 10.8 × 10⁻¹⁶ Ω m² in the ab plane and 15.0 along c, with a harmonic mean of 11.9."]}, "run_times": {"this_property": ["r²SCAN single point with band energies, 3 runs (5 atoms, 512 k-points): from 13 s (bands at 89 k-points) to 34 s (bands at 320 k-points) on 4 vCPUs (AMD EPYC), summing to 68 s.", "BoltzTraP2, band interpolation and Boltzmann transport, 2 runs (5 atoms, 4 bands): 6 s (210 irreducible k-points) and 7 s (89 irreducible k-points) on 4 vCPUs (AMD EPYC).", "Together these used 5.4 vCPU-minutes."]}}